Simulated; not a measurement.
{"title": "On amorphous SiO₂ with 4.1 F per nm², Ga(CH₃)₃ hands one CH₃ to one Si atom, and leaves with one of the surface's halogen atoms", "sort": "barrier of a ligand exchange", "process": "A model of a step in thermal atomic layer etching. Materials and reagents are varied systematically, so this pair needn't be a known or workable etch.", "equation": "F* + Ga(CH₃)₃ → CH₃* + GaF(CH₃)₂", "notation": "A star marks what is bound to the surface. Each gas is the one written molecule, though some would condense or form dimers, as those of Al and Ga do strongly.", "surface": "amorphous SiO₂ with 4.1 F per nm². The reacting atom is one of the top Si atoms, chosen for its bonds to F. It starts with 3 O and 1 F as neighbours, of which 1 F is terminal. Only paths that hand the ligand to that atom were searched.", "series": [{"series": "On fluorides and fluorinated surfaces, Ga(CH₃)₃ hands one CH₃ to a metal atom, and leaves with one of the surface's halogen atoms", "what_changes": "the surface", "here": "amorphous SiO₂ with 4.1 F per nm²"}, {"series": "On amorphous SiO₂ with 4.1 F per nm², a reagent hands one CH₃ to one Si atom, and leaves with one of the surface's halogen atoms", "what_changes": "the reagent", "here": "Ga(CH₃)₃"}, {"series": "On amorphous SiO₂ with 4.1 F per nm², M(CH₃)₃ hands one CH₃ to one Si atom, and leaves with one of the surface's halogen atoms", "what_changes": "the central atom M", "here": "Ga"}, {"series": "On amorphous SiO₂ with 4.1 F per nm², GaL₃ hands one L to one Si atom, and leaves with one of the surface's halogen atoms", "what_changes": "the ligand L", "here": "CH₃"}], "method": {"slab": "The slab was cut from a glass that the learned potential PET-MAD-S 1.6 quenched from the melt, and that r²SCAN+rVV10 relaxed to zero stress. Its lower part is held, and the cut bonds there are capped with H or OH. That potential chose which silanols to condense, and annealed the top, and r²SCAN+rVV10 then chose among several forms. F took the place of every silanol's OH, and one Si bears two. A search with that potential then led to a lower form of its top, which DFT confirmed and relaxed. For this record DFT relaxed all but the 43 held atoms of the slab's 95 (Si₂₉H₆O₅₄F₆), in a periodic cell of 12.05 by 12.04 Å at 91° (1.45 nm²) that is 27.5 Å high.", "dft": "Plane-wave PAW DFT, with a cutoff of 570 eV (around which the plane waves fade out), the Γ point alone, Gaussian smearing of 0.02 eV and a dipole correction. Each gas is one molecule in a box, at the same cutoff. Structures were converged on r²SCAN+rVV10's own forces, to 0.03 eV/Å unless a doubt says otherwise, by our optimiser, in which a learned potential only chooses the next point. Each energy is then a single point with a search for lower electronic states, magnetic ones included. The values in HSE06-D3(BJ), rev-vdW-DF2, RPBE and ωB97M-V are such single points on r²SCAN+rVV10's structures, and not those methods' own minima or saddles. RPBE has no dispersion term, so can put a state that dispersion binds, as it does a large adsorbed molecule, far too high.", "search": "Paths were searched with the potential PET-MAD (PET-MAD-S 1.6, learned from r²SCAN without spin), with D3(BJ) added. From 3 choices of reacting atoms it relaxed 288 poses with the bonds half made, tried to climb from 42 of them to saddles, and drove the bonds from 20 other starts, and found 38 paths, repeats included. 7 of the lowest paths were then tried in DFT. The record gives one that runs downhill from the gas if there is one, and otherwise the lowest, preferring those without side reactions. Each saddle has a negative curvature in DFT, and was followed down on both sides. A lower path, or another reaction altogether, may exist. Any barrier between the gas and the path's start wasn't searched for in DFT. Where a path's products lie above its saddle, it was ranked mostly by their energy in the potential. The potential also searched for deeper bound states, from about 30 starts in which the ligand had already passed. By the potential, none was deep enough for its rise to the products to exceed the path's largest.", "clusters": "A value “on a cluster” is the slab's in ωB97M-V, plus the named method's less ωB97M-V's on C3H13F2GaO3Si2, which is cut from each structure around the reacting atoms, with H on its 4 cut bonds. A gas is its own cluster. Those runs are the DFT code's, all-electron and scalar-relativistic, with the functionals in x2c-TZVPPall with added diffuse functions, and with no counterpoise correction. CCSD(T) is on restricted Hartree–Fock orbitals, with a frozen core and frozen natural orbitals, in x2c-TZVPPall, and MP2 adds the step to x2c-QZVPPall with diffuse functions, without extrapolating. Whatever the cluster leaves out, such as most of a molecule's binding by dispersion, stays the hybrid's. As a test of the cut, the change from r²SCAN+rVV10 to ωB97M-V in the barrier differs by 0.01 eV between cluster and slab, or 0% of that value.", "zero_point_terms": "They are harmonic, from the vibrations of 18 atoms at and around the reacting bonds, with all the others held.", "warnings": "The optimiser's points go through the program's interface for dynamics, which can warn of a trajectory's energy whenever the search jumps to an unrelated structure. A real change of electronic state at a given structure shows against its single point, and is then listed as a doubt."}, "known_errors": ["This sort missed our check against the temperatures at which chlorosilanes begin to exchange Cl for F on fluoride powders, which tests only an order. Over 14 cases, the path's highest point over the free reagent in r²SCAN+rVV10 put 16 of 22 like pairs (73%) in the measured order, where the mark was 75% and chance gives 50%. No other reagent or sort of surface was tested. Si(CH₃)₄, which doesn't react, lay above SiCl₄ on 5 of the 5 fluorides that have both values, where the mark was 5 of 6. No single step's measured barrier was found.", "A search with twice the effort and another seed led DFT to a highest saddle or a product over 0.1 eV lower in 8 of 28 repeated cases (by up to 1.19 eV), and to another sort of outcome in 3. On bare oxides alone, it found a lower one in 4 of 7. A finer k-mesh changed 14 cases' energies by 0.003 eV on average (0.4% of their mean size), and by at most 0.01.", "Molecules and crystals passed our check of the changes between like cases, against measured or tabulated enthalpies, which include the vibrations that these energies lack. r²SCAN+rVV10's mean errors, with their shares of the enthalpies' mean size, were 0.17 eV (5%) for 19 sublimations of halides, 0.10 eV (9%) for 13 gaseous dimers and adducts, 0.31 eV (33%) for 9 gas reactions that each exchange two to four F for Cl (half of it from InF₃ alone) and 0.33 eV (35%) for 4 reactions that form gaseous acetylacetonates. In the first two groups its values mostly lie above the enthalpies. On r²SCAN+rVV10's structures the four shares were 4, 8, 50 and 52% in HSE06-D3(BJ); 11, 10, 39 and 46% in rev-vdW-DF2; 43, 42, 41 and 53% in RPBE; 4, 5, 35 and 24% in ωB97M-V.", "Energies are electronic ones, extrapolated to no smearing, with no zero-point, thermal or entropy terms and no spin–orbit coupling. They hold for this slab and coverage, and the slab's size wasn't varied for this case."], "reacting_bonds": {"site_and_mechanism": "Ga goes to a terminal F of the same Si atom", "bonds_to_form": ["C105–Si75", "Ga96–F90"], "bonds_to_break": ["Ga96–C105"], "bonds_free_to_break_or_stay": ["F90–Si75"]}, "outcome": "One saddle was found on the path.", "values": [{"quantity": "barrier", "definition": "The energy of the saddle less that of the path's start.", "eV": {"r²SCAN+rVV10": 1.33, "CCSD(T) on a cluster": 1.54, "HSE06-D3(BJ)": 1.44, "rev-vdW-DF2": 1.33, "RPBE": 1.35, "ωB97M-V": 1.4}, "agreement": "The slab's 4 methods with dispersion span 0.11 eV, or 8% of r²SCAN+rVV10's value.", "zero_point_term_to_add_eV": {"r²SCAN+rVV10": 0.04}}, {"quantity": "saddle's energy from the gas", "definition": "The energy of the saddle less that of the reactants apart. It's negative where the saddle lies below the gas's level.", "eV": {"r²SCAN+rVV10": 0.71, "CCSD(T) on a cluster": 0.92, "HSE06-D3(BJ)": 0.79, "rev-vdW-DF2": 0.83, "RPBE": 1.66, "ωB97M-V": 0.77}, "agreement": "The slab's 4 methods with dispersion agree on the sign, and span 0.12 eV, or 17% of r²SCAN+rVV10's value. RPBE, without dispersion, has the same sign as r²SCAN+rVV10.", "zero_point_term_to_add_eV": {"r²SCAN+rVV10": 0.07}}, {"quantity": "reverse barrier", "definition": "The energy of the saddle less that of the path's end.", "eV": {"r²SCAN+rVV10": 1.26, "CCSD(T) on a cluster": 1.33, "HSE06-D3(BJ)": 1.31, "rev-vdW-DF2": 1.3, "RPBE": 1.51, "ωB97M-V": 1.29}, "agreement": "The slab's 4 methods with dispersion span 0.05 eV, or 4% of r²SCAN+rVV10's value.", "zero_point_term_to_add_eV": {"r²SCAN+rVV10": 0.01}}, {"quantity": "largest rise", "definition": "Each method's own largest rise from one state to a later one, between the reactants and the products, among the states that it calculated. In r²SCAN+rVV10 it's from the path's start to the saddle.", "eV": {"r²SCAN+rVV10": 1.33, "CCSD(T) on a cluster": 1.54, "HSE06-D3(BJ)": 1.44, "rev-vdW-DF2": 1.33, "RPBE": 1.66, "ωB97M-V": 1.4}, "agreement": "The slab's 4 methods with dispersion span 0.11 eV, or 8% of r²SCAN+rVV10's value.", "zero_point_term_to_add_eV": {"r²SCAN+rVV10": 0.04}}, {"quantity": "adsorption energy", "definition": "The energy of the path's start less that of the reactants apart. It's negative where the gas binds, before it reacts. Only places near the reacting sites were searched.", "eV": {"r²SCAN+rVV10": -0.62, "CCSD(T) on a cluster": -0.61, "HSE06-D3(BJ)": -0.65, "rev-vdW-DF2": -0.51, "RPBE": 0.31, "ωB97M-V": -0.63}, "agreement": "The slab's 4 methods with dispersion agree on the sign, and span 0.14 eV, or 23% of r²SCAN+rVV10's value. RPBE, without dispersion, has the opposite sign to r²SCAN+rVV10.", "zero_point_term_to_add_eV": {"r²SCAN+rVV10": 0.04}}, {"quantity": "reaction energy", "definition": "The energy of the products apart less that of the reactants apart. It's negative where the step releases energy. The surface after was relaxed from this path's end, and may not be in its lowest form.", "eV": {"r²SCAN+rVV10": 0.06, "CCSD(T) on a cluster": 0.16, "HSE06-D3(BJ)": 0.04, "rev-vdW-DF2": -0.03, "RPBE": -0.01, "ωB97M-V": 0.07}, "agreement": "The slab's 4 methods with dispersion lie on both sides of zero, and span 0.10 eV.", "zero_point_term_to_add_eV": {"r²SCAN+rVV10": 0.03}}, {"quantity": "reaction energy before anything leaves", "definition": "The energy of the path's end less that of the reactants apart.", "eV": {"r²SCAN+rVV10": -0.54, "CCSD(T) on a cluster": -0.4, "HSE06-D3(BJ)": -0.52, "rev-vdW-DF2": -0.47, "RPBE": 0.15, "ωB97M-V": -0.53}, "agreement": "The slab's 4 methods with dispersion agree on the sign, and span 0.07 eV, or 13% of r²SCAN+rVV10's value. RPBE, without dispersion, has the opposite sign to r²SCAN+rVV10.", "zero_point_term_to_add_eV": {"r²SCAN+rVV10": 0.06}}, {"quantity": "desorption energy of what leaves", "definition": "The energy of the products apart less that of the path's end. It includes the surface's relaxation afterwards, and no barrier to it was searched for.", "eV": {"r²SCAN+rVV10": 0.61, "CCSD(T) on a cluster": 0.56, "HSE06-D3(BJ)": 0.56, "rev-vdW-DF2": 0.45, "RPBE": -0.16, "ωB97M-V": 0.59}, "agreement": "The slab's 4 methods with dispersion agree on the sign, and span 0.16 eV, or 26% of r²SCAN+rVV10's value. RPBE, without dispersion, has the opposite sign to r²SCAN+rVV10.", "zero_point_term_to_add_eV": {"r²SCAN+rVV10": -0.04}}], "rate_constants": {"about": "log₁₀ of rates in s⁻¹ over one saddle at one site, by harmonic transition-state theory. Each takes its method's energies, and r²SCAN+rVV10's quantum vibrations of the atoms that the zero-point terms cover, with those under 50 cm⁻¹ raised to that. The spread is that of the methods with dispersion. It isn't the whole error, since tunnelling, other paths, anharmonic motion and the other atoms' entropy are left out. None is given where a barrier is too low for the theory, or from a molecule that the method binds by under 3kT. They haven't been checked against measurements, and aren't rates of growth or etching.", "tables": [{"of": "From the gas over the saddle. It's for a free site and an ideal gas at 1 Torr, and holds while adsorbed molecules mostly desorb again. None is given where they would mostly fill the site.", "rates": [{"celsius": 150, "log10_per_second": {"r²SCAN+rVV10": -10.5, "CCSD(T) on a cluster": -13.1, "HSE06-D3(BJ)": -11.4, "rev-vdW-DF2": -11.9, "RPBE": -21.8, "ωB97M-V": -11.2}, "spread_in_decades": 2.6}, {"celsius": 250, "log10_per_second": {"r²SCAN+rVV10": -8.7, "CCSD(T) on a cluster": -10.8, "HSE06-D3(BJ)": -9.4, "rev-vdW-DF2": -9.8, "RPBE": -17.8, "ωB97M-V": -9.3}, "spread_in_decades": 2.1}, {"celsius": 350, "log10_per_second": {"r²SCAN+rVV10": -7.5, "CCSD(T) on a cluster": -9.2, "HSE06-D3(BJ)": -8.1, "rev-vdW-DF2": -8.4, "RPBE": -15.1, "ωB97M-V": -7.9}, "spread_in_decades": 1.7}]}, {"of": "From the path's start over the saddle. The molecule can desorb instead, so this doesn't rank gases by how readily they react.", "rates": [{"celsius": 150, "log10_per_second": {"r²SCAN+rVV10": -5.5, "CCSD(T) on a cluster": -8.0, "HSE06-D3(BJ)": -6.8, "rev-vdW-DF2": -5.6, "RPBE": null, "ωB97M-V": -6.4}, "spread_in_decades": 2.5}, {"celsius": 250, "log10_per_second": {"r²SCAN+rVV10": -2.5, "CCSD(T) on a cluster": -4.5, "HSE06-D3(BJ)": -3.6, "rev-vdW-DF2": -2.5, "RPBE": null, "ωB97M-V": -3.2}, "spread_in_decades": 2.0}, {"celsius": 350, "log10_per_second": {"r²SCAN+rVV10": -0.4, "CCSD(T) on a cluster": -2.1, "HSE06-D3(BJ)": -1.3, "rev-vdW-DF2": -0.5, "RPBE": null, "ωB97M-V": -1.0}, "spread_in_decades": 1.7}]}, {"of": "Backwards from the path's end over the saddle. The molecule can desorb instead, so this doesn't rank gases by how readily they react.", "rates": [{"celsius": 150, "log10_per_second": {"r²SCAN+rVV10": -4.0, "CCSD(T) on a cluster": -4.8, "HSE06-D3(BJ)": -4.6, "rev-vdW-DF2": -4.5, "RPBE": null, "ωB97M-V": -4.5}, "spread_in_decades": 0.8}, {"celsius": 250, "log10_per_second": {"r²SCAN+rVV10": -1.2, "CCSD(T) on a cluster": -1.8, "HSE06-D3(BJ)": -1.6, "rev-vdW-DF2": -1.6, "RPBE": null, "ωB97M-V": -1.5}, "spread_in_decades": 0.6}, {"celsius": 350, "log10_per_second": {"r²SCAN+rVV10": 0.7, "CCSD(T) on a cluster": 0.2, "HSE06-D3(BJ)": 0.3, "rev-vdW-DF2": 0.4, "RPBE": null, "ωB97M-V": 0.4}, "spread_in_decades": 0.5}]}]}, "states": {"about": "All of these are r²SCAN+rVV10's, unless a key names another method. An atom's number is its place in the cell, and a bonded neighbour is any atom within about 1.3 times the sum of the covalent radii, which at a saddle can be a mere contact. Energies count from the surface before the step, with any arriving gas far away. An imaginary wavenumber is from DFT's curvature along a direction that the optimiser's model gave, so its size is a lower limit. Stiff vibrations are the harmonic ones above 1300 cm⁻¹, of the atoms around the reacting bonds alone. A slab's gap and edges are those of the whole thin slab at its k-points, surface states and underside included, so they aren't the material's own. Where a molecule has no bound empty level, its LUMO is a state of its box. The dipole is the whole cell's, and is positive where its positive end is on top.", "in_order": [{"state": "the surface before the step", "is": "a minimum", "lengths_Å": {"F90–Si75": 1.56}, "bonded_neighbours_Å": {"Si75": "F90 1.56, O89 1.61, O80 1.61, O73 1.61", "F90": "Si75 1.56"}, "bader_charges_e": {"Si75": 3.37, "F90": -0.85}, "gap_eV": {"r²SCAN+rVV10": 6.57, "HSE06-D3(BJ)": 7.71}, "band_edges_from_the_vacuum_eV": {"r²SCAN+rVV10": {"highest_filled": -9.01, "lowest_empty": -2.44}, "HSE06-D3(BJ)": {"highest_filled": -9.99, "lowest_empty": -2.28}}, "dipole_e_Å": -1.03}, {"state": "the arriving gas", "is": "a molecule of GaC₃H₉", "lengths_Å": {"Ga96–C105": 1.96}, "bonded_neighbours_Å": {"Ga96": "C97 1.96, C105 1.96, C101 1.96", "C105": "H107 1.09, H106 1.09, H108 1.09, Ga96 1.96"}, "bader_charges_e": {"Ga96": 1.31, "C105": -0.41}, "homo_lumo_gap_eV": {"r²SCAN+rVV10": 5.43, "HSE06-D3(BJ)": 6.16}}, {"state": "the path's start", "is": "a minimum", "energy_eV": -0.62, "lengths_Å": {"C105–Si75": 4.0, "Ga96–F90": 3.1, "Ga96–C105": 1.98, "F90–Si75": 1.57}, "bonded_neighbours_Å": {"Si75": "F90 1.57, O89 1.61, O73 1.61, O80 1.61", "F90": "Si75 1.57", "Ga96": "C101 1.95, C97 1.96, C105 1.98", "C105": "H108 1.09, H106 1.09, H107 1.09, Ga96 1.98"}, "bader_charges_e": {"Si75": 3.37, "F90": -0.86, "Ga96": 1.33, "C105": -0.4, "sum over the atoms from the gas": 0.03}, "gap_eV": {"r²SCAN+rVV10": 4.17, "HSE06-D3(BJ)": 4.91}, "dipole_e_Å": -0.99}, {"state": "the saddle", "is": "a saddle", "energy_eV": 0.71, "lengths_Å": {"C105–Si75": 2.1, "Ga96–F90": 2.01, "Ga96–C105": 2.27, "F90–Si75": 1.71}, "angles_deg": {"Ga96–C105–Si75": 86, "F90–Si75–C105": 88, "C105–Ga96–F90": 77, "Si75–F90–Ga96": 106}, "imaginary_wavenumber_per_cm": 66, "bonded_neighbours_Å": {"Si75": "O89 1.65, O73 1.66, O80 1.69, F90 1.71, C105 2.10", "F90": "Si75 1.71, Ga96 2.01", "Ga96": "C101 1.93, C97 1.93, C105 2.27, F90 2.01", "C105": "H106 1.09, H107 1.10, H108 1.11, Si75 2.10, Ga96 2.27"}, "bader_charges_e": {"Si75": 3.31, "F90": -0.86, "Ga96": 1.45, "C105": -0.69}, "gap_eV": {"r²SCAN+rVV10": 5.74, "HSE06-D3(BJ)": 6.61}, "dipole_e_Å": -0.4}, {"state": "the path's end", "is": "a minimum", "energy_eV": -0.54, "lengths_Å": {"C105–Si75": 1.82, "Ga96–F90": 1.8, "Ga96–C105": 4.28, "F90–Si75": 3.67}, "bonded_neighbours_Å": {"Si75": "O80 1.63, O89 1.63, O73 1.63, C105 1.82", "F90": "Ga96 1.80", "Ga96": "F90 1.80, F95 2.36, C97 1.94, C101 1.94", "C105": "H107 1.09, H106 1.09, H108 1.09, Si75 1.82"}, "bader_charges_e": {"Si75": 3.26, "F90": -0.77, "Ga96": 1.52, "C105": -0.81}, "gap_eV": {"r²SCAN+rVV10": 4.95, "HSE06-D3(BJ)": 5.74}, "dipole_e_Å": -0.68, "other_bonds_since_the_reactants": "F95–Ga96 formed"}, {"state": "the surface after the step", "is": "a minimum", "lengths_Å": {"C105–Si75": 1.83}, "stiff_vibrations_per_cm": [1447, 1449, 3042, 3119, 3124], "bonded_neighbours_Å": {"Si75": "O89 1.63, O80 1.63, O73 1.63, C105 1.83", "C105": "H106 1.09, H107 1.09, H108 1.09, Si75 1.83"}, "bader_charges_e": {"Si75": 3.26, "C105": -0.8}, "gap_eV": {"r²SCAN+rVV10": 6.57, "HSE06-D3(BJ)": 7.7}, "band_edges_from_the_vacuum_eV": {"r²SCAN+rVV10": {"highest_filled": -8.58, "lowest_empty": -2.01}, "HSE06-D3(BJ)": {"highest_filled": -9.54, "lowest_empty": -1.84}}, "dipole_e_Å": -0.68}, {"state": "the leaving gas", "is": "a molecule of GaC₂H₆F", "lengths_Å": {"Ga96–F90": 1.77}, "bonded_neighbours_Å": {"F90": "Ga96 1.77", "Ga96": "F90 1.77, C101 1.94, C97 1.94"}, "bader_charges_e": {"F90": -0.76, "Ga96": 1.49}, "homo_lumo_gap_eV": {"r²SCAN+rVV10": 5.88, "HSE06-D3(BJ)": 6.66}}]}, "structures": {"about": "Positions in Å of the reacting groups and the atoms that hold them, with the vacuum along +z. The minima and saddles are r²SCAN+rVV10's. The slab is periodic in its plane, so two bonded atoms may be printed a cell apart.", "the path's start": "O73 2.76 8.61 15.12; Si75 1.74 7.43 15.52; O80 0.33 8.05 15.98; O89 1.49 6.40 14.31; F90 2.36 6.61 16.71; F95 5.31 8.36 15.42; Ga96 4.52 4.49 16.07; C97 3.27 2.97 16.12; H98 2.98 2.64 15.12; H99 3.71 2.12 16.65; H100 2.37 3.25 16.67; C101 5.35 5.28 17.65; H102 5.06 6.33 17.73; H103 5.07 4.78 18.57; H104 6.44 5.25 17.55; C105 4.88 5.28 14.29; H106 4.75 4.57 13.48; H107 4.18 6.10 14.11; H108 5.89 5.71 14.23", "the saddle": "O73 2.86 8.59 15.24; Si75 1.97 7.22 15.52; O80 0.54 8.03 15.93; O89 1.25 6.40 14.29; F90 1.99 6.67 17.14; F95 5.45 8.42 15.36; Ga96 3.77 5.77 17.39; C97 3.37 3.89 17.59; H98 2.43 3.65 17.09; H99 4.16 3.29 17.14; H100 3.28 3.62 18.64; C101 4.85 7.16 18.19; H102 4.46 8.14 17.91; H103 4.82 7.06 19.28; H104 5.88 7.08 17.86; C105 3.60 5.97 15.13; H106 3.30 4.93 14.94; H107 3.80 6.39 14.14; H108 4.65 5.95 15.50", "the path's end": "O73 2.70 8.61 15.03; Si75 1.76 7.39 15.58; O80 0.31 8.02 15.97; O89 1.50 6.36 14.34; F90 4.25 9.34 17.44; F95 5.30 8.28 15.28; Ga96 6.01 8.98 17.42; C97 6.38 7.23 18.16; H98 5.49 6.82 18.63; H99 6.69 6.55 17.36; H100 7.18 7.26 18.90; C101 7.03 10.52 16.83; H102 6.39 11.40 16.86; H103 7.92 10.69 17.44; H104 7.36 10.36 15.80; C105 2.52 6.54 17.00; H106 2.74 7.26 17.79; H107 1.86 5.76 17.40; H108 3.46 6.06 16.71"}, "notes_on_the_results": {"doubts": ["This is one patch of 1.5 nm² of one glass, whose sites differ from each other and from other patches'. It has strained small rings, and hollows about 5 Å deep. Its highest filled level lies at its back."]}, "run_times": ["search for a molecule's low forms with the learned potential OrbMol-v2, 2 runs (10 to 13 atoms): 24 to 27 s each on 8 vCPUs (AMD EPYC).", "search for the step's paths with the learned potential PET-MAD and D3(BJ) (108 atoms): 7,637 s on 16 vCPUs (AMD EPYC).", "r²SCAN+rVV10 relaxation, with the learned potential PET-MAD choosing the steps, 7 runs (95 to 108 atoms): 46 to 149 s each on 16 vCPUs (AMD EPYC, Intel Xeon).", "r²SCAN+rVV10 single point, with a search for lower electronic states, 10 runs (95 to 108 atoms): 61 to 134 s each on 16 vCPUs (AMD EPYC, AMD EPYC 9755, Intel Xeon, Intel Xeon 6975P-C).", "r²SCAN+rVV10 relaxation of a molecule in the DFT code, with the learned potential PET-MAD choosing the steps, 3 runs (10 to 13 atoms): 33 to 38 s each on 8 vCPUs (AMD EPYC, Intel Xeon).", "r²SCAN+rVV10 single point of a molecule in the DFT code, with a search for lower electronic states, 5 runs (10 to 13 atoms): 35 to 49 s each on 8 vCPUs (AMD EPYC, AMD EPYC 9755).", "r²SCAN+rVV10 search for saddles and their ends in the DFT code, with the learned potential PET-MAD choosing the steps (108 atoms): 1,922 s on 16 vCPUs (Intel Xeon).", "rev-vdW-DF2 single point of a molecule in the DFT code, with a search for lower electronic states, 4 runs (10 to 13 atoms): 23 to 56 s each on 8 vCPUs (AMD EPYC, Intel Xeon).", "RPBE single point of a molecule in the DFT code, with a search for lower electronic states, 4 runs (10 to 13 atoms): 14 to 22 s each on 8 vCPUs (AMD EPYC, Intel Xeon).", "HSE06-D3(BJ) single point of a molecule in the DFT code, with a search for lower electronic states, 3 runs (10 to 13 atoms): 41 to 71 s each on 8 vCPUs (AMD EPYC, Intel Xeon).", "ωB97M-V single point of a molecule in the DFT code, with a search for lower electronic states, 2 runs (10 to 13 atoms): 85 to 199 s each on 8 vCPUs (AMD EPYC, Intel Xeon).", "rev-vdW-DF2 single point, with a search for lower electronic states, 3 runs (95 to 98 atoms): 32 to 59 s each on 16 vCPUs (AMD EPYC).", "RPBE single point, with a search for lower electronic states, 3 runs (95 to 98 atoms): 28 to 36 s each on 16 vCPUs (AMD EPYC).", "HSE06-D3(BJ) single point, with a search for lower electronic states, 3 runs (95 to 98 atoms): 12 to 13 s each on one H200.", "ωB97M-V single point, with a search for lower electronic states, 3 runs (95 to 98 atoms): 22 to 24 s each on one H200.", "rev-vdW-DF2 single points on 4 structures in the DFT code, with a search for lower electronic states (108 atoms): 176 s on 16 vCPUs (AMD EPYC).", "RPBE single points on 4 structures in the DFT code, with a search for lower electronic states (108 atoms): 189 s on 16 vCPUs (Intel Xeon).", "HSE06-D3(BJ) single points on 4 structures in the DFT code, with a search for lower electronic states (108 atoms): 61 s on one H100.", "ωB97M-V single points on 4 structures in the DFT code, with a search for lower electronic states (108 atoms): 124 s on one H100.", "r²SCAN+rVV10 force constants by finite differences in the DFT code, 5 runs (95 to 108 atoms): 213 to 1,701 s each on 16 vCPUs (AMD EPYC, Intel Xeon).", "r²SCAN+rVV10 force constants by finite differences in the DFT code, 2 runs (10 to 13 atoms): 337 to 394 s each on 8 vCPUs (AMD EPYC, AMD EPYC 9755).", "search for bound states with the learned potential PET-MAD and D3(BJ) (108 atoms): 423 s on 16 vCPUs (AMD EPYC).", "search for low forms with the learned potential PET-MAD and D3(BJ) (98 atoms): 1,022 s on 16 vCPUs (AMD EPYC).", "r²SCAN+rVV10 relaxation of a molecule in the DFT code, with the learned potential OrbMol-v2 choosing the steps, 2 runs (10 to 13 atoms): 18 to 20 s each on 16 vCPUs (AMD EPYC).", "HSE06-D3(BJ) single point of a molecule in the DFT code, with a search for lower electronic states (13 atoms): 14 s on one H200.", "ωB97M-V single point of a molecule in the DFT code, with a search for lower electronic states, 2 runs (10 to 13 atoms): 19 to 20 s each on one H200.", "a run of the DFT code that needed more memory (10 atoms): 65 s on 8 vCPUs (AMD EPYC).", "single points of a molecule or a capped cluster in HSE06-D3(BJ), ωB97M-V, r²SCAN+rVV10, in a triple-zeta basis, in the DFT code, 7 runs (10 to 24 atoms): 6 to 57 s each on 8 vCPUs (AMD EPYC, AMD EPYC 9755, Intel Xeon).", "CCSD(T) of a molecule or a capped cluster in a triple-zeta basis, with MP2 in a quadruple-zeta one, in the DFT code, 2 runs (11 to 14 atoms): 29 to 45 s each on 16 vCPUs (AMD EPYC).", "CCSD(T) of a molecule or a capped cluster in a triple-zeta basis, with MP2 in a quadruple-zeta one, in the DFT code, 2 runs (10 to 13 atoms): 36 to 60 s each on 8 vCPUs (AMD EPYC, AMD EPYC 9755).", "CCSD(T) of a molecule or a capped cluster in a triple-zeta basis, with MP2 in a quadruple-zeta one, in the DFT code, 3 runs (24 atoms): 57 to 135 s each on 32 vCPUs (AMD EPYC, Intel Xeon)."]}